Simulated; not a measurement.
{"formula": "V2O3(SeO4)2", "space_group": "C2/c", "property": "electronic permittivity and Born charges", "method": {"name": "HSE06 perturbation theory, with the ions held, on the structure from r²SCAN", "program": "dft", "known_error": "In our tests of HSE06 on 19 crystals without moments, the electronic permittivity was typically 2% from the measured one, and at worst 35% too low."}, "notes": ["The indices and the reflectance, at normal incidence, hold well below the gap and above the vibrations, and the polarisability is by Clausius and Mossotti's relation. A single permittivity is a mean over directions, and the single index and the reflectance follow from the mean electronic permittivity. The principal indices are listed lowest first, and the birefringence is their spread.", "Tensors have x along a and y in the plane of a and b, and a Born tensor is that of the atom at its site's listed position, with a row for each direction of the field. An element's sites are numbered in the structure's order.", "The structure's stability wasn't tested in HSE06.", "The remaining notes are on the crystal's structure and ground state.", "In our tests on thirteen oxides of pentavalent V, the gap in r²SCAN was from 13% narrower than the measured one to 30% wider, and more often wider."], "structure": {"cell": {"a": 15.398, "b": 5.567, "c": 9.815, "beta": 111.54}, "sites": [["V", "8f", 0.1214, 0.0863, 0.2933], ["Se", "8f", 0.1467, 0.3647, 0.5995], ["O", "4e", 0, 0.1123, 0.25], ["O", "8f", 0.0909, 0.4059, 0.1254], ["O", "8f", 0.0956, 0.1095, 0.6181], ["O", "8f", 0.1474, 0.3634, 0.4306], ["O", "8f", 0.1514, 0.1157, 0.9113], ["O", "8f", 0.2445, 0.151, 0.2805]], "relaxed_in": "r²SCAN", "starting_structure": "a calculated one from the Materials Project"}, "values": {"electronic_permittivity": 3.73, "refractive_index": 1.93, "principal_refractive_indices": [1.831, 1.868, 2.085], "birefringence": 0.254, "reflectance_below_the_gap": 0.101, "electronic_polarisability_Å3_per_formula_unit": 22.3, "electronic_permittivity_tensor": [[4.3, 0, 0.19], [0, 3.35, 0], [0.19, 0, 3.53]], "born_charges_e": [{"site": "V", "mean": 5.44, "tensor": [[7.28, -0.65, -0.24], [0.05, 4.24, 0.72], [1.43, 1.22, 4.79]]}, {"site": "Se", "mean": 4.23, "tensor": [[4.4, 0.37, 1.11], [0.02, 4.07, 0.7], [-0.84, -0.44, 4.23]]}, {"site": "O1", "mean": -3.06, "tensor": [[-7.16, 0, -1.3], [0, -0.76, 0], [-2.08, 0, -1.25]]}, {"site": "O2", "mean": -1.53, "tensor": [[-1.23, -0.44, 0.04], [-0.53, -2.07, 0.61], [0.17, 0.45, -1.29]]}, {"site": "O3", "mean": -1.89, "tensor": [[-1.44, -1.14, 0.7], [-0.61, -2.37, 1.14], [0.51, 1.24, -1.87]]}, {"site": "O4", "mean": -1.85, "tensor": [[-1.1, 0, 0.07], [0.18, -1.5, -0.99], [0.59, -1.16, -2.95]]}, {"site": "O5", "mean": -0.88, "tensor": [[-0.49, -0.35, -0.22], [-0.06, -1.04, -0.55], [-0.18, -0.56, -1.12]]}, {"site": "O6", "mean": -1.98, "tensor": [[-3.83, -0.27, -0.8], [-0.45, -0.95, -0.26], [-0.63, -0.11, -1.16]]}]}, "ground_state": {"method": "r²SCAN", "program": "dft", "energy_above_hull_meV_per_atom": 28, "magnetic_order": "none"}, "run_times": {"this_property": ["HSE06 single point (30 atoms, 15 k-points): 38 s on 16 vCPUs (Intel Xeon).", "HSE06 DFPT permittivity and Born charges with their ground state (30 atoms, 15 k-points, further k-points of its own for the field's response): 2.4 min on 32 vCPUs (Intel Xeon).", "Together these used 87 vCPU-minutes."]}}